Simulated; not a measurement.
{"formula": "LiBiI4", "space_group": "P2/m", "property": "electric field gradients and quadrupole couplings", "method": {"name": "r²SCAN+rVV10", "program": "dft", "known_error": "In our tests on 74 crystals, 83 quadrupole couplings of various elements lay typically 10% from the measured ones, and within 25% four times in five, though small ones can be far off."}, "notes": ["The gradients are for atoms at rest. Vzz is the tensor's principal value of largest size. A coupling is the size of eQVzz/h, for the isotope's tabulated quadrupole moment Q (Stone, IAEA, INDC(NDS)-0833, 2021, and for Bi arXiv:2503.19488). A site's number counts its element's sites in the structure's order. The gradients are calculated with harder PAW data than usual, which can change the gradients at elements other than Bi by about a tenth.", "Spin–orbit coupling is left out, which can move the gradients at and beside Bi and I. In our tests it moved some heavy elements' by next to nothing, and Bi's in Bi₂Se₃ by over half.", "The remaining notes are on the crystal's structure and ground state.", "Without spin–orbit coupling, the gap in r²SCAN+rVV10 of a compound of Pb, Bi or Po can be far wider than the real one, as it is in PbTe and Bi₂Te₃.", "With spin–orbit coupling a gap in r²SCAN+rVV10 is usually too narrow, so it needn't be nearer the real one than the gap without."], "values": {"sites": {"Li": {"Vzz_1e21_V_per_m2": 0.06, "asymmetry": 0.13, "isotope": "7Li", "quadrupole_coupling_size_MHz": 0.058, "highest_NQR_line_MHz": 0.029}, "Bi": {"Vzz_1e21_V_per_m2": -21.7, "asymmetry": 0.11, "Vzz_axis": "towards a neighbouring I", "isotope": "209Bi", "quadrupole_coupling_size_MHz": 221, "highest_NQR_line_MHz": 36.8}, "I1": {"Vzz_1e21_V_per_m2": -36.1, "asymmetry": 0.13, "isotope": "127I", "quadrupole_coupling_size_MHz": 601, "highest_NQR_line_MHz": 180}, "I2": {"Vzz_1e21_V_per_m2": 35.8, "asymmetry": 0.13, "isotope": "127I", "quadrupole_coupling_size_MHz": 595, "highest_NQR_line_MHz": 178}}}, "structure": {"cell": {"a": 7.456, "b": 4.317, "c": 7.37, "beta": 108.92}, "sites": [["Li", "1a", 0, 0, 0], ["Bi", "1e", 0.5, 0.5, 0], ["I", "2m", 0.2461, 0, 0.7364], ["I", "2n", 0.2361, 0.5, 0.242]], "relaxed_in": "r²SCAN+rVV10", "starting_structure": "a calculated one from the Alexandria database"}, "ground_state": {"method": "r²SCAN+rVV10", "program": "dft", "energy_above_hull_meV_per_atom": 18, "magnetic_order": "none"}, "notes_on_the_results": {"notes": ["By Löwdin's projections, Bi's p orbital along the axis of Vzz holds 0.81 electrons, and the two across it 0.75 each on average. These counts move charge from anions to cations, so they compare only between sites with like neighbours, and to about 0.03 electron. In our tests an imbalance of under 0.2 electron followed the gradient poorly.", "The remaining notes are on the crystal's structure and ground state.", "The crystal lies 18 meV per atom above another structure of this formula, one from our own calculations in space group P2/c."]}, "run_times": {"this_property": ["r²SCAN+rVV10 single point with electric field gradients (6 atoms, 168 k-points, 800 eV cutoff): 33 s on 4 vCPUs (AMD EPYC).", "r²SCAN+rVV10 single point (6 atoms, 168 k-points): 16 s on 4 vCPUs (AMD EPYC).", "Together these used 3.3 vCPU-minutes."]}}